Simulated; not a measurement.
{"formula": "TlAlGeS3", "space_group": "P2_1/m", "property": "point defect", "of": {"defect": "S vacancy", "site": ["S", "2e", 0.6422, 0.25, 0.3962]}, "method": {"name": "r²SCAN supercell at one k-point, searched from several starting structures in PBEsol, corrected for its size, and set against HSE06's band edges", "program": "VASP 6.6.1, with our DFT code for the band edges and the permittivity, and pydefect 0.10.1 for the correction", "known_error": "Seven anion vacancies' levels were 0.6 eV from measured ones on average; formation energies were 0.5 eV off for Schottky and Frenkel pairs, nearly all in halides, and a like calculation of neutral oxygen vacancies was 0.8 eV off."}, "notes": ["Charges from +2 to 0 were calculated, in a supercell of 48 atoms whose images lie 10.5 Å apart. There, at one mean-value k-point, away from Γ, VASP relaxed nine defect structures with PBEsol, and then, with r²SCAN, the best at each charge that the defect held. A relaxation stops, often at its first step in the second functional, once it is predicted to gain under 4 meV more in the first or 8 meV in the second, and that gain is counted. One that runs out of steps may have up to 50 meV left. The size correction (after Kumagai and Oba) uses a static permittivity of 14 to 29 by axis. Of three sites it is on the one that is lowest at a charge of +2, by 0.19 and 0.33 eV in PBEsol. Its other charges were started only there, and on another site its levels may differ.", "The remaining notes are on the crystal's structure and ground state.", "With spin–orbit coupling a gap in r²SCAN is usually too narrow, so it needn't be nearer the real one than the gap without."], "caution": "Some of these results are doubtful; see the notes after them.", "structure": {"cell": {"a": 8.073, "b": 3.593, "c": 10.081, "beta": 110.19}, "sites": [["Tl", "2e", 0.2228, 0.25, 0.2556], ["Al", "2e", 0.6257, 0.25, 0.1481], ["Ge", "2e", 0.1456, 0.25, 0.5592], ["S", "2e", 0.152, 0.25, 0.7917], ["S", "2e", 0.5937, 0.25, 0.9055], ["S", "2e", 0.6422, 0.25, 0.3962]], "relaxed_in": "r²SCAN", "starting_structure": "a calculated one from the Open Quantum Materials Database"}, "values": {"host_band_gap_eV": 1.11, "stable_charges": [1, 0], "further_charges_may_be_stable": true, "transition_levels": [{"charges": "+1/0", "above_valence_band_eV": 0.4, "below_conduction_band_eV": 0.71}], "formation_energy_with_fermi_level_at_valence_band_top_eV": {"+2": 1.25, "+1": 1.21, "0": 1.62}, "formation_energy_with_fermi_level_in_mid_gap_eV": 1.62, "growth_for_these_energies": {"favours_the_defect": "most", "chemical_potentials_from_elements_at_0_K_eV": {"S": -0.61}, "in_equilibrium_with": ["the phases into which the crystal would decompose, in its place", "elemental Ge", "solid Tl₃Al₇S₁₂ from the Materials Project", "solid TlAlS₂ from the Materials Project", "solid Tl₂Ge₂S₅ from the Materials Project"]}, "unpaired_electrons": {"+1": 1, "0": 0}, "capture_of_a_carrier": {"charge_before": 1, "captures": "electron", "zero_phonon_line_eV": 0.71, "relaxation_energy_eV": 0.3, "mean_phonon_energy_meV": 23, "huang_rhys_factor": 12.8, "classical_barrier_to_nonradiative_capture_eV": 0.14, "emission_peak_if_radiative_eV": 0.41, "emission_width_at_300_K_eV": 0.3}}, "ground_state": {"method": "r²SCAN", "program": "our DFT code", "energy_above_hull_meV_per_atom": 59, "magnetic_order": "none"}, "notes_on_the_results": {"notes": ["Aligned by the mean electrostatic potential, HSE06's valence-band top lies 0.13 eV below r²SCAN's, and its conduction-band bottom 0.08 eV above r²SCAN's, whose gap is 0.90 eV with the supercell's settings. These values leave out spin–orbit coupling, which narrows the ground state's gap by 0.20 eV. Unless it is said below, a deep level stays put while those edges move, so its depth changes by that edge's shift.", "At a charge of +1, with one unpaired electron and 66% of the atoms' spin on three Ge and two S, its 2 nearest Ge (at first 2.42 Å away) move about 0.2 Å inwards, and its nearest Al (at first 2.46 Å away) moves about 0.3 Å outwards. At a charge of 0, its 2 nearest Ge (at first 2.42 Å away) move about 0.25 Å inwards, and its nearest Al (at first 2.46 Å away) moves about 0.25 Å outwards.", "These energies put the crystal 59 meV per atom above its competing phases of other formulas, so it is taken as level with them, which narrows the chemical potentials' range or fixes them.", "At a charge of +1 the defect can capture an electron from the conduction-band bottom, which frees 0.71 eV. The atoms then move, by 6.2 amu^½ Å in mass-weighted distance, and give 0.30 eV to phonons, so the emission peaks at 0.41 eV. Of that relaxation, 0.12 eV is the correction for the cell's size, mostly for the ions' polarisation beyond it. The motion and its forces are only those within the cell. By the forces that set off that motion, the phonons' mean energy is 23 meV, and so the Huang–Rhys factor is 13. That makes the band 0.20 eV wide at half its height in the cold, and 0.30 eV at 300 K. The two states' parabolas cross 0.14 eV up, which is the classical barrier to capture without light. Any error in HSE06's gap passes into these energies. Stiff modes rule the phonons' mean energy, so the Huang–Rhys factor is a lower bound. In our tests in GaN, this method's emission peaks were 0.15 to 0.9 eV too low.", "No run was made at a negative charge, since the search stops where PBEsol shows no level of the defect's own for more electrons, so such a state isn't ruled out.", "A separate search, for the crystal's doping limits, found this defect lower, with a formation energy at the valence-band top of 2.38 eV at a charge of −1 and 3.12 eV at −2, though perhaps on another site. So a stable charge or a level may be missing or wrong here.", "No growth is in equilibrium with so unstable a crystal. Its own atoms' chemical potentials are on average 0.06 eV higher than those that are used, and one element's may be many times that, which would shift the formation energies, but not the levels.", "At a charge of +2, where it isn't stable, the last carriers may be the band's own, which only so small a cell holds near the defect.", "The remaining notes are on the crystal's structure and ground state.", "Without spin–orbit coupling, a narrow gap in r²SCAN of a compound of Sb, Te, Hg or Tl can be too wide as well as too narrow."]}, "run_times": {"this_property": ["Our DFT code, r²SCAN single point, 2 runs (12 atoms): 10 s (40 k-points) and 19 s (144 k-points) on 4 vCPUs (Intel Xeon).", "Our DFT code, HSE06 single point with band energies (12 atoms, 70 k-points, bands at 5 k-points): 5.9 min on 16 vCPUs (Intel Xeon).", "Our DFT code, r²SCAN single point with band energies (12 atoms, 70 k-points, bands at 4 k-points): 11 s on 4 vCPUs (Intel Xeon).", "Our DFT code, r²SCAN DFPT Γ-point phonons, permittivity and Born charges with their ground state (12 atoms, 72 k-points, further k-points of its own for the field's response): 58 s on 16 vCPUs (AMD EPYC).", "Our DFT code, r²SCAN DFPT Γ-point phonons with their ground state (12 atoms, 336 k-points): 74 s on 16 vCPUs (Intel Xeon).", "pydefect, finite-size charge corrections, 9 runs: 2 to 3 s each on 4 vCPUs (AMD EPYC), summing to 21 s.", "Its runs, timed or not, include those on the perfect crystal, and any on an element, but not those behind its hull of competing phases."]}}